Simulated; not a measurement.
{"formula": "TaVSn", "space_group": "I4mm", "property": "relaxed structure and formation energy", "method": {"name": "r²SCAN", "program": "dft", "known_error": "On magnetic metals in our tests, it missed measured formation enthalpies by 0.08 eV per atom and volumes by 2% on average. Its competing phases and elements may have used any of our builds. Put on one zero, their energies agreed within 0.13 meV per atom in nine of ten, but about one magnetic run in fifty ended in another state."}, "notes": ["A learned potential took the relaxation's first steps, and DFT finished it. No distortion of lower symmetry was looked for, except any that an order of spins or orbitals brings, so the crystal may be unstable against one.", "The values with spin–orbit coupling rest on a further run, with no atom moved and the spins started along c. All the others leave it out.", "The hull is built from a list of measured and predicted phases of these elements, in the same method. Most of those were relaxed by a learned potential and then loosely by DFT, which in a few left the potential's cell as it was.", "In our tests the cohesive energies of 22 transition metals missed by 0.4 eV per atom on average, and a compound carries its elements' errors in proportion.", "The states at the Fermi level are averaged over about 0.1 eV.", "The formation energy is relative to bcc Ta, bcc V and grey Sn.", "Our list of phases has no other structure of this formula, so none was compared.", "r²SCAN puts grey tin, the reference for Sn, about 0.1 eV per atom too far below white tin, the metal (against the real difference in Mehl et al., arXiv:2010.07168). So a metal's formation energy can be about 0.1 eV too high for each Sn atom, as our fit to measured intermetallics also finds, with a wide scatter. That changes its energy above the hull only where elemental Sn is a competing phase."], "caution": "Some of these results are doubtful; see the notes after them.", "structure": {"cell": {"a": 3.408, "c": 8.987}, "sites": [["Ta", "2a", 0, 0, 0], ["V", "2a", 0, 0, 0.3566], ["Sn", "2a", 0, 0, 0.6831]], "relaxed_in": "r²SCAN", "before_relaxation": {"source": "a calculated one from the Alexandria database", "space_group": "I4mm", "cell": {"a": 3.424, "c": 9.054}, "sites": [["Ta", "2a", 0, 0, 0], ["V", "2a", 0, 0, 0.3575], ["Sn", "2a", 0, 0, 0.6836]]}}, "values": {"formation_energy_eV_per_atom": -0.028, "energy_above_hull_meV_per_atom": 94, "cohesive_energy_eV_per_atom": 5.32, "band_gap_eV": 0.0, "states_at_fermi_level_per_eV_per_atom": 0.39, "unenhanced_sommerfeld_coefficient_mJ_per_K2_per_mol_of_atoms": 0.92, "density_g_per_cm3": 11.15, "volume_Å3_per_atom": 17.4, "magnetic_order": "antiferromagnetic", "kind_of_order_is_decided_in_this_method": false, "net_moment_μB_per_formula_unit": 0.0, "formation_energy_with_spin_orbit_eV_per_atom": -0.03, "band_gap_with_spin_orbit_eV": 0.0, "states_at_fermi_level_with_spin_orbit_per_eV_per_atom": 0.38, "dimensions_of_bonding": 3, "is_polar": true, "nearest_neighbours_Å": {"Ta–V": 2.73, "Ta–Sn": 2.85}, "neighbours": {"Ta": "5 V (4 at 2.73 and 1 at 3.20 Å), 5 Sn (1 at 2.85 and 4 at 2.92 Å) and 4 Ta at 3.41 Å", "V": "5 Ta (4 at 2.73 and 1 at 3.20 Å) and 5 Sn (4 at 2.87 and 1 at 2.93 Å)", "Sn": "5 Ta (1 at 2.85 and 4 at 2.92 Å), 5 V (4 at 2.87 and 1 at 2.93 Å) and 4 Sn at 3.41 Å"}, "shortest_distances_of_other_pairs_Å": {"V–V": 3.41}, "lowest_mixture_of_other_formulas": [{"formula": "V2Sn", "space_group": "I4/mmm", "share_of_atoms": 0.5, "formation_energy_eV_per_atom": -0.17, "structure_is_from": "OQMD"}, {"formula": "Ta13Sn3", "space_group": "Pmmm", "share_of_atoms": 0.41, "formation_energy_eV_per_atom": -0.091, "structure_is_from": "our own calculations"}, {"formula": "Sn", "share_of_atoms": 0.09}], "energy_above_that_mixture_meV_per_atom": 94}, "notes_on_the_results": {"notes": ["The magnetic order is undecided, since the lowest states are too close to rank with confidence. DFT often gives a metal weak moments that the real one lacks, so this one's may not be real."]}, "run_times": {"relaxation_and_ground_state": ["The learned potential PET-OMat, first guess at the structure, which DFT may not use (3 atoms): 11 s on 4 vCPUs (AMD EPYC).", "r²SCAN single point, 7 runs: from 7 s (3 atoms, 200 k-points, spin-polarised) to 13 s (6 atoms, 288 k-points, spin-polarised, light settings) on 4 vCPUs (AMD EPYC), summing to 71 s.", "r²SCAN single point (6 atoms, 2,000 k-points, spin-polarised): 11 s on 16 vCPUs (AMD EPYC).", "r²SCAN relaxation (3 atoms, 864 k-points, spin-polarised, 5 steps): 19 s on 4 vCPUs (AMD EPYC).", "r²SCAN relaxation (3 atoms, 4,000 k-points, spin-polarised, 5 steps): 23 s on 16 vCPUs (AMD EPYC).", "r²SCAN single point with band energies (6 atoms, 2,000 k-points, bands at 205 k-points, spin-polarised): 31 s on 16 vCPUs (Intel Xeon).", "r²SCAN single point with density of states, 2 runs (6 atoms, 216 k-points, 1,728-point k-mesh for the density of states, spin-polarised): 27 to 39 s each on 4 vCPUs (AMD EPYC).", "r²SCAN+SOC single point with density of states (6 atoms, 216 k-points, 1,728-point k-mesh for the density of states): 14 s on 16 vCPUs (AMD EPYC).", "Together these used 32 vCPU-minutes."]}}